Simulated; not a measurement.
{"formula": "NaAgCa2Br6", "space_group": "R3", "property": "Bader charges", "method": {"name": "r²SCAN+rVV10, with Bader's analysis of the density", "program": "our DFT code", "known_error": "In our tests on over 100 crystals, our DFT code's and VASP's mean charges of an element differed by 0.01 e in the median, and by about 0.3 e at most, in perchlorates, where our DFT code's match a calculation with all the electrons."}, "notes": ["A Bader charge is not an oxidation state: in a salt it's usually smaller, and in an alloy it also counts how the atoms share the space.", "Our own script averages the atoms' charges, and gives any maximum of the density on a bond between two like atoms of a non-metal or metalloid to those atoms.", "The remaining notes are on the crystal's structure and ground state.", "r²SCAN+rVV10 puts Cu's and Ag's filled d levels too high, so such a compound's gap is typically 1 to 2 eV too narrow, and can close."], "values": {"mean_charges_e": {"Na": 0.87, "Ag": 0.54, "Ca": 1.57, "Br": -0.76}, "mean_basin_volumes_Å3": {"Na": 9.4, "Ag": 20.7, "Ca": 13.8, "Br": 39.5}}, "structure": {"cell": {"a": 7.212, "c": 19.768}, "sites": [["Na", "3a", 0, 0, 0], ["Ag", "3a", 0, 0, 0.4996], ["Ca", "3a", 0, 0, 0.1919], ["Ca", "3a", 0, 0, 0.6912], ["Br", "9b", 0.0193, 0.3516, 0.7657], ["Br", "9b", 0.0245, 0.6713, 0.2649]], "relaxed_in": "r²SCAN+rVV10", "starting_structure": "a calculated one from the Alexandria database"}, "ground_state": {"method": "r²SCAN+rVV10", "program": "our DFT code", "energy_above_hull_meV_per_atom": 20, "magnetic_order": "none"}, "run_times": {"this_property": ["Our DFT code, r²SCAN+rVV10 single point with Bader charges (10 atoms, 5×5×5 k-mesh): 59 s on 4 vCPUs (Intel Xeon)."]}}